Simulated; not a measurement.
{"property": "XPS core-level shifts at a defect", "host": "Hf₀.₅Zr₀.₅O₂ in hafnia's polar orthorhombic form, with Hf and Zr in alternate (001) planes", "formula": "HfZrO4", "space_group": "Pc", "defect": "Sr on a site of Hf next to a vacancy of O", "symbol": "Sr_Hf–v_O(-2)", "charge": -2, "series": ["Core-level shifts of Sr in Hf₀.₅Zr₀.₅O₂ in hafnia's polar orthorhombic form, with Hf and Zr in alternate (001) planes", "Core-level shifts of the host's atoms around a guest on a site of Hf next to a vacancy of O in Hf₀.₅Zr₀.₅O₂ in hafnia's polar orthorhombic form, with Hf and Zr in alternate (001) planes"], "method": "Every value is calculated by DFT, and not measured, in the plane-wave PAW program VASP 6.6.1. The cell has 144 sites, on a lattice from r²SCAN in our DFT code, with one mean-value k-point, a cutoff of 410 eV and the PAW files Hf_sv_GW, O, Sr_sv and Zr_sv. The start is the lowest state of this charge in an earlier search of many sites, shapes and spins, in r²SCAN and HSE06. Its relaxation is in the meta-GGA r²SCAN, as a closed shell. That state's bonds, charges and core levels are used to choose at most three atoms, within 5.5 Å of the defect. On that structure, r²SCAN, the screened hybrid HSE06 and the GGA PBEsol give each one's binding energy as the difference of two total energies (ΔSCF), without and with a whole core hole. Its electron leaves the cell, the valence electrons relax, and the atoms and the other core electrons are held. The hole has no spin, and there is no spin–orbit coupling. Such an energy holds a constant of the PAW file, so only its shift is given, from a reference in the same supercell. Our own code aligns each cell with the perfect one by its far atoms' core levels, and takes out the potential of a charged defect's images, as Kumagai and Oba's point charges (Phys. Rev. B 89, 195205) in the crystal's calculated static permittivity. Bader charges are from critic2, with the smooth valence density summed in the whole density's basins, so they can differ from all-electron ones. The warm-ups start from neutral atoms' density, which in a charged cell draws a harmless warning from VASP's mixer (BRMIX).", "definitions": "A positive shift is to a higher binding energy. It's that between two peaks of one sample, with one Fermi level, in the limit of few defects. A defect that moves the Fermi level also moves all the peaks together, which isn't counted. A charged defect's own potential is counted, with no screening by free carriers or by a nearby defect of the other sign. The initial-state part is from the Kohn–Sham core level in the ground state, and the screening part is the rest, which is negative where the electrons screen the hole better than at the reference. The final state is the one that an SCF with a closed shell reached, and there are no satellites, widths or intensities. Few atoms lie beside a dilute defect, so a shift doesn't show that its peak could be seen. A small v is a vacancy.", "lab_check": "This method missed its lab check, whose mark was a mean miss of 25%. On 36 shifts of a host's atom with one or two known bonds changed, r²SCAN's mean miss was 0.63 eV, or 56% of the measured shifts' mean size (59% in HSE06 and 52% in PBEsol). Of the 34 that were measured at 0.3 eV or more, it gave 33 the right sign and 1 almost no shift, but it gave the smaller shift of Si–H in silicon the wrong sign. All are lines of O, C, Si, Ge or As, so no metal's line was checked, and none was measured at a lone defect in a bulk crystal. They are of the same bond at a surface, at an interface or in a film, where its strain, screening and charge differ. Our shift was too large in 13 of the 14 where our defect was charged (mostly O–H), and too small in 15 of the 22 where it was neutral. On 6 shifts between two forms of a guest, mostly in heavily doped or implanted samples, r²SCAN's mean miss was 2.55 eV (89%), with every sign right. Most of that miss is from two shifts in SiO₂ between forms of opposite charge, which it made about 2.5 times too large.", "known_error": "In our tests in r²SCAN, a cell about twice as large moved 35 shifts at 16 charged defects by a mean 0.02 eV (1.5% of their mean size) and at most 0.08, and 12 shifts at 6 neutral ones by a mean 0.04 eV (6%) and at most 0.15, at a deep defect in silicon. A cutoff of 600 eV with harder PAW files for the light elements moved 20 shifts by a mean 0.01 eV (0.7%). Like atoms' core levels in the perfect cells differ by up to 0.04 eV, and mostly by under 0.01, so a shift of under 0.1 eV means little. Searching 61 defects again, with three times the random moves, found a lower state at 7 of their 183 stable charges (4%).", "notes": ["Any electrons in the empty site are counted in its neighbours' Bader charges, and can be shared out unevenly among like atoms, so only their sum is reliable.", "In our tests on a few gas molecules, this PAW file for Hf, with its frozen core, made Hf 4f shifts from the HfO₂ molecule's line about 0.3 eV (19%) larger than all-electron ΔSCF's in PySCF."], "lines": [{"line": "Sr 3d", "atom": "Sr1", "which": "the defect's own Sr", "neighbours_in_r²SCAN": "7 O at 2.34 to 2.96 Å", "Bader_charge_in_r²SCAN_e": 1.51, "against": "the line of Sr_Hf(-2) in the same crystal", "shift_eV": {"r²SCAN": 0.16, "HSE06": 0.13, "PBEsol": 0.17}, "agreement_between_methods": "The three methods agree on the sign. They span 0.04 eV, or 26% of their mean size.", "parts_in_r²SCAN_eV": {"initial_state": 0.43, "screening": -0.27}, "alignment_and_images_included_in_r²SCAN_eV": -0.04, "reference_sites_in_r²SCAN": [{"neighbours": "8 O at 2.26 to 3.09 Å", "Bader_charge_e": 1.58}]}, {"line": "O 1s", "atom": "O8", "which": "the O whose bonds the defect changes most, or one of several such, which is on or near a site of its own, 2.5 Å from the nearest part of the defect", "neighbours_in_r²SCAN": "2 Zr at 2.08 to 2.22 Å, 1 Hf at 2.12 Å and 1 Sr at 2.52 Å", "Bader_charge_in_r²SCAN_e": -1.34, "against": "the line of O on the same kind of site in the perfect crystal", "shift_eV": {"r²SCAN": -0.79, "HSE06": -0.84, "PBEsol": -0.76}, "shift_from_the_mean_line_of_all_its_sites_eV": {"r²SCAN": -0.56, "HSE06": -0.59, "PBEsol": -0.53}, "agreement_between_methods": "The three methods agree on the sign. They span 0.08 eV, or 10% of their mean size.", "parts_in_r²SCAN_eV": {"initial_state": -0.76, "screening": -0.03}, "alignment_and_images_included_in_r²SCAN_eV": -0.35, "reference_sites_in_r²SCAN": [{"share": 0.25, "neighbours": "2 Hf at 2.12 to 2.24 Å and 2 Zr at 2.15 to 2.26 Å", "Bader_charge_e": -1.34, "shift_from_the_mean_eV": 0.21}, {"is_this_atom's": true, "share": 0.25, "neighbours": "2 Hf at 2.13 to 2.25 Å and 2 Zr at 2.13 to 2.26 Å", "Bader_charge_e": -1.34, "shift_from_the_mean_eV": 0.23}, {"share": 0.25, "neighbours": "2 Hf at 2.04 to 2.13 Å and 1 Zr at 2.17 Å", "Bader_charge_e": -1.32, "shift_from_the_mean_eV": -0.22}, {"share": 0.25, "neighbours": "2 Zr at 2.04 to 2.16 Å and 1 Hf at 2.13 Å", "Bader_charge_e": -1.32, "shift_from_the_mean_eV": -0.22}]}, {"line": "Hf 4f", "atom": "Hf2", "which": "the Hf whose bonds the defect changes most, or one of several such, which is on or near a site of its own, 2.2 Å from the nearest part of the defect", "neighbours_in_r²SCAN": "6 O at 2.03 to 2.24 Å", "Bader_charge_in_r²SCAN_e": 2.21, "against": "the line of Hf in the perfect crystal", "shift_eV": {"r²SCAN": -0.98, "HSE06": -1.03, "PBEsol": -0.8}, "agreement_between_methods": "The three methods agree on the sign. They span 0.23 eV, or 25% of their mean size.", "parts_in_r²SCAN_eV": {"initial_state": -0.47, "screening": -0.51}, "alignment_and_images_included_in_r²SCAN_eV": -0.35, "reference_sites_in_r²SCAN": [{"neighbours": "7 O at 2.04 to 2.25 Å", "Bader_charge_e": 2.66}]}], "structure_in_r²SCAN": {"shape": "One Sr lies on a 7-fold site of Hf, with 7 O at 2.34 to 2.96 Å. A 3-fold site of O is empty, 1.79 Å from the Sr. The empty site of O is of kind 3 of 4, which has 2 Hf at 2.04 to 2.13 Å and 1 Zr at 2.17 Å in the perfect crystal.", "largest_force_eV_per_Å": 0.03, "triplet_above_the_closed_shell_at_this_structure_and_k_point_eV": 0.74, "nearest_and_most_shifted_atoms": {"columns": "atom, x, y and z (Å from the defect's middle), Bader charge (e), and initial-state shift (eV; Hf 4f, O 1s, Sr 3d and Zr 3d) from its own site in the perfect crystal, or for one of the defect's own atoms from its reference", "rows": ["Sr1 0.363 -0.744 0.343 +1.51 +0.43", "Hf2 -2.117 1.804 0.344 +2.21 -0.47", "Zr3 0.158 1.765 -2.193 +2.08 -0.89", "O4 -1.002 -2.049 1.726 -1.33 -0.70", "O5 2.387 0.188 -0.492 -1.32 -0.69", "O6 1.106 0.089 2.500 -1.31 -0.66", "O7 -1.189 -2.093 -0.978 -1.33 -0.56", "O8 1.701 -2.426 -0.973 -1.34 -0.76", "O9 1.815 -2.365 1.704 -1.33 -0.65", "O10 -1.076 3.145 -0.916 -1.37 -0.15", "O11 -2.938 0.072 -0.329 -1.35 -0.06", "O12 -1.535 0.717 2.083 -1.36 -0.10", "O13 1.565 2.769 -0.904 -1.36 -0.31", "O14 -1.601 0.794 -2.917 -1.35 -0.18", "O15 1.018 0.038 -2.891 -1.34 -0.31", "O16 -0.898 3.172 1.628 -1.36 -0.24", "Zr17 0.176 1.774 2.912 +2.62 -0.53"]}, "references": {"Sr_Hf(-2)": "One Sr lies on a 7-fold site of Hf, with 8 O at 2.26 to 3.09 Å."}, "primitive_cell_Å": ["0.0000 5.0511 0.0000", "-0.0077 0.0000 5.0781", "5.2654 0.0000 -0.0080"], "supercell_matrix": [[-2, 1, -1], [1, -2, -1], [-1, -2, 1]], "nearest_image_Å": 12.5}, "run_times": ["r²SCAN relaxation in VASP, with core levels and a triplet's single point, 2 runs (143 to 144 atoms): 919 to 1,385 s each on 16 vCPUs (AMD EPYC).", "r²SCAN relaxation of the perfect cell in VASP, with core levels (144 atoms): 748 s on 16 vCPUs (AMD EPYC).", "r²SCAN single point in VASP, and its Bader charges in critic2, 3 runs (143 to 144 atoms): 196 to 289 s each on 16 vCPUs (AMD EPYC, Intel Xeon).", "r²SCAN single points without a core hole and with each, in VASP, from a semilocal warm-up, 4 runs (143 to 144 atoms): 310 to 1,071 s each on 16 vCPUs (AMD EPYC, Intel Xeon).", "HSE06 single point without a core hole, in VASP, from a semilocal warm-up, 3 runs (143 to 144 atoms): 1,276 to 1,688 s each on 16 vCPUs (AMD EPYC, Intel Xeon).", "HSE06 single point with a core hole, in VASP, from a semilocal warm-up, 9 runs (143 to 144 atoms): 953 to 1,862 s each on 16 vCPUs (AMD EPYC, Intel Xeon).", "PBEsol single points without a core hole and with each, in VASP, from a semilocal warm-up, 4 runs (143 to 144 atoms): 208 to 679 s each on 16 vCPUs (AMD EPYC, Intel Xeon).", "PBEsol single point without a core hole, in VASP, from a semilocal warm-up (144 atoms): 122 s on 16 vCPUs (AMD EPYC)."]}